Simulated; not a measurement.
{"formula": "Sr(N3)2", "space_group": "Fddd", "property": "relaxed structure and ground state", "method": {"name": "PBEsol", "program": "dft", "in_general": "The crystal is relaxed with density functional theory in a plane-wave PAW code, using PBEsol, a GGA functional, with spin. DFT starts from a learned potential's guess (PET-MAD or PET-OMat) where that lies near the starting structure, and from the starting structure too where the guess goes far. A few collinear magnetic orders are tried wherever a moment survives, and the relaxation keeps the starting symmetry unless such an order lowers it. All this is at 0 K, for perfectly ordered crystals, without zero-point energy, spin–orbit coupling, a Hubbard U or long-range dispersion forces."}, "values": {"volume_Å3_per_atom": 14.66, "density_g_per_cm3": 2.78, "formation_energy_eV_per_atom": -0.268, "band_gap_eV": 3.63, "least_direct_gap_eV": 3.67, "magnetic_order": "none"}, "structure": {"origin_choice": 2, "cell": {"a": 6.092, "b": 11.491, "c": 11.724}, "sites": [["Sr", "8a", 0.125, 0.125, 0.125], ["N", "16g", 0.125, 0.125, 0.4998], ["N", "32h", 0.0231, 0.3093, 0.999]], "relaxed_in": "PBEsol", "starting_structure": "a measured one from the Crystallography Open Database", "before_relaxation": {"space_group": "Fddd", "origin_choice": 2, "cell": {"a": 6.12, "b": 11.546, "c": 11.826}, "sites": [["Sr", "8a", 0.125, 0.125, 0.125], ["N", "16g", 0.125, 0.125, 0.4996], ["N", "32h", 0.0222, 0.3099, 0.9991]]}}, "measured": ["Measured at an unlisted temperature: a = 6.120 Å, b = 11.546 Å and c = 11.826 Å (Reckeweg and Simon, Zeitschrift für Naturforschung B 58, 1097, 2003; COD 7222771). The relaxed volume is 1.8% smaller. In the measured cell, the relaxed fractional coordinates put every atom within 0.01 Å of its measured place."], "notes_on_the_results": {"notes": ["Relaxed Sr(N₃)₂: space group Fddd, 14 atoms in the primitive cell, 14.66 Å³ per atom, 2.78 g/cm³", "Neighbours: Sr has 8 N (4 at 2.66 and 4 at 2.70 Å) [SrN₈ square antiprism; 4 more N at 3.38 Å]. N1 has 2 N at 1.18 Å (179° apart). N2 has 1 N at 1.18 Å and 2 Sr at 2.66 and 2.70 Å.", "Formation energy: −0.268 eV per atom, from fcc Sr (space group Fm-3m) and N₂ molecules.", "Magnetism: no moments survive from a start with parallel spins.", "Band gap (PBEsol): 3.63 eV, indirect, from the zone-boundary point k = (0.5, 0.5, 0.5) to Γ. The least direct gap is 3.67 eV, at Γ. Here k is in the reciprocal axes of the conventional cell."]}, "run_times": {"this_calculation": ["PBEsol single point, 2 runs (14 atoms): 7 s (6×6×6 k-mesh) and 10 s (45 k-points, spin-polarised) on 4 vCPUs (AMD EPYC).", "PBEsol relaxation (14 atoms, 45 k-points, 8 steps): 27 s on 4 vCPUs (AMD EPYC).", "PBEsol single point with band energies, 2 runs (14 atoms, 45 k-points): 7 s (bands at 57 k-points) and 10 s (bands at 11 k-points) on 4 vCPUs (AMD EPYC).", "Together these used 4.1 vCPU-minutes."]}}